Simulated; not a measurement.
{"formula": "Na3Zn4F12", "space_group": "Im-3", "property": "magnetic ground state among collinear orders", "method": {"name": "r²SCAN", "program": "dft", "known_error": "On oxides and halides that come out as metals without a U in our tests, it told rightly whether a magnet has a net moment or is an antiferromagnet in 25 of 44, and gave moments to 32 of 38 that have no magnetic order. Its competing phases and elements may have used any of our builds. Put on one zero, their energies agreed within 0.13 meV per atom in nine of ten, but about one magnetic run in fifty ended in another state."}, "notes": ["The moments are spins alone, and a site's is that within a sphere whose radius is about 0.4 of its atom's shortest bond.", "Without a U, r²SCAN can turn an insulating oxide or halide with moments into a metal.", "r²SCAN can give a metal moments that are too large, or that the real one lacks, and can choose the wrong order."], "caution": "Some of these results are doubtful; see the notes after them.", "structure": {"cell": {"a": 7.739}, "sites": [["Na", "6b", 0, 0.5, 0.5], ["Zn", "8c", 0.25, 0.25, 0.25], ["F", "24g", 0, 0.2139, 0.2962]], "relaxed_in": "r²SCAN", "starting_structure": "a calculated one from the Alexandria database"}, "values": {"magnetic_order": "ferromagnetic", "kind_of_order_is_decided_in_this_method": false, "net_moment_μB_per_formula_unit": 0.9, "magnetisation_T": 0.045, "site_moments_μB": {"Zn": 0.09, "F": 0.05}, "spin_polarisation_at_fermi_level_percent": -38, "list_of_orders": [{"order": "parallel spins", "energy_meV_per_magnetic_atom": 0}, {"order": "no moments", "energy_meV_per_magnetic_atom": 4.2}]}, "ground_state": {"method": "r²SCAN", "program": "dft", "energy_above_hull_meV_per_atom": 1}, "notes_on_the_results": {"notes": ["By their coarse meshes of k-points, the list's energies can be several meV off.", "The polarisation is averaged over about 0.1 eV, and is negative since it favours the minority spin.", "The magnetic order is undecided, since the lowest states are too close to rank with confidence. One of them has no moments, and the values are for another. The pairs that F bridges at over 140° are Zn–F–Zn at 3.87 Å (154°).", "This is the lowest state found from five collinear starts. The list's distances and energies, per Zn, are from rougher runs with fewer k-points, on the structure relaxed from parallel spins. With the full k-points, and relaxed only where that promised a gain, the best other state lies 1.3 meV per Zn higher.", "The majority spin has a gap of 5.25 eV, with the Fermi level within 0.05 eV of its lower edge."]}}